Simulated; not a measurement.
{"formula": "LaBi3Te6", "space_group": "P2_1/m", "property": "point defect", "of": {"defect": "interstitial Bi"}, "method": {"name": "HSE06 supercell at one k-point, with the atoms held where r²SCAN+rVV10 left them after a search in PBEsol, and corrected for its size", "program": "VASP 6.6.1, with our DFT code for the band gap and the permittivities, and pydefect 0.10.1 for the correction"}, "notes": ["Charges from +3 to +1 were calculated, in a supercell of 60 atoms whose images lie 13.1 Å apart. There, at one mean-value k-point, away from Γ, VASP relaxed 15 defect structures with PBEsol, and then, with r²SCAN+rVV10, the best at each charge that the defect held. A relaxation stops, often at its first step in the second functional, once it is predicted to gain under 4 meV more in the first or 8 meV in the second, and that gain is counted. One that runs out of steps may have up to 50 meV left. The size correction (after Kumagai and Oba) uses a static permittivity of 25 to 43 by axis.", "The search stops at a charge of +3, though the defect has more electrons to lose. So a level may be missing where the Fermi level is low.", "Each charge's spin was chosen at a k-point that splits degenerate levels, and in PBEsol unless another came close there, so a higher one may be the true one. Only its likeliest places were calculated, so a lower one may have been missed. Only the nearest neighbours are listed, so longer bonds may be left out.", "The remaining notes are on the crystal's structure and ground state.", "The ground state's band edges weren't searched for again with spin–orbit coupling, so its gap with that may be too wide. The ground state's two gaps alone don't show whether spin–orbit coupling has inverted the bands.", "Without spin–orbit coupling, the gap in r²SCAN+rVV10 of a compound of Pb, Bi or Po can be far wider than the real one, as it is in PbTe and Bi₂Te₃.", "With spin–orbit coupling a gap in r²SCAN+rVV10 is usually too narrow, unless the bands are inverted, so it needn't be nearer the real one than the gap without."], "caution": "Some of these results are doubtful; see the notes after them.", "values": {"host_band_gap_eV": 1.13, "stable_charges": [3, 2, 1, 0], "further_charges_may_be_stable": true, "transition_levels": [{"charges": "+3/+2", "above_valence_band_eV": 0.46, "below_conduction_band_eV": 0.67}, {"charges": "+2/+1", "above_valence_band_eV": 0.51, "below_conduction_band_eV": 0.62}, {"charges": "+1/0", "above_valence_band_eV": null, "below_conduction_band_eV": null}]}, "structure": {"cell": {"a": 13.141, "b": 4.403, "c": 13.132, "beta": 110.34}, "sites": [["La", "2e", 0.1959, 0.25, 0.0437], ["Bi", "2e", 0.3423, 0.25, 0.4501], ["Bi", "2e", 0.6028, 0.25, 0.1483], ["Bi", "2e", 0.9598, 0.25, 0.6953], ["Te", "2e", 0.1217, 0.25, 0.4759], ["Te", "2e", 0.2342, 0.25, 0.8005], ["Te", "2e", 0.5626, 0.25, 0.3862], ["Te", "2e", 0.6011, 0.25, 0.9201], ["Te", "2e", 0.7577, 0.25, 0.7478], ["Te", "2e", 0.9721, 0.25, 0.1081]], "relaxed_in": "r²SCAN+rVV10", "starting_structure": "a calculated one from the Alexandria database"}, "ground_state": {"method": "r²SCAN+rVV10", "program": "our DFT code", "energy_above_hull_meV_per_atom": 27, "magnetic_order": "none"}, "notes_on_the_results": {"notes": ["VASP then ran HSE06 on four of the defect's structures and on the perfect cell, with the atoms held. Those are the states that were stable in r²SCAN or might become so, and the hybrid hasn't tested any other charge. The valence-band top is the perfect cell's highest level, moved by r²SCAN's step from its k-point to the true top, and the gap of 1.1 eV is HSE06's by our DFT code. These values leave out spin–orbit coupling, which narrows the ground state's gap by 0.79 eV.", "As the Fermi level rises through the gap, the defect's charge goes from +3 to +2, then +1, then 0. (+3/+2) lies 0.46 eV above the valence-band top and 0.67 eV below the conduction-band bottom. (+2/+1) lies 0.51 eV above the valence-band top and 0.62 eV below the conduction-band bottom. (+1/0) isn't settled: at a charge of 0, its electron might trap itself in so polar a crystal, and no distortion that would trap it was calculated. It isn't known whether the defect can turn negative.", "Counting from the valence-band top, the study from r²SCAN+rVV10's energies, in the same gap, has (+3/+2) at 0.41 eV; (+2/+1) at 0.48 eV; (+1/0) not settled. That study's energy at a charge of +2 isn't plain r²SCAN's, whose self-interaction tends to spread a carrier. The trapped electron's energy is taken from its orbital, as calculated in the same structure without that carrier. Not all of that study's levels are settled.", "At a charge of +3, it has 5 Te at 3.03 to 3.18 Å and 1 Bi at 3.68 Å. At a charge of +2, with one unpaired electron and 45% of the atoms' spin on one Bi, it has 6 Te at 3.01 to 3.53 Å. At a charge of +1, it has 5 Te at 3.02 to 3.56 Å and 1 Bi at 3.48 Å.", "With self-interaction taken out, the study in r²SCAN traps an electron 0.72 eV from the conduction-band bottom, at a charge of +2. Methods can differ by half an eV or more on such a carrier, even on one structure.", "The charge +2 is stable by only 0.02 eV, which is within this method's error, so it may not be stable at all."], "on_the_method": {"known_error": "This sort of defect wasn't checked systematically, but donors' levels deeper than 0.1 eV were 0.3 eV from measured ones on average, and anion vacancies' 0.5 eV."}}, "run_times": {"this_property": ["Our DFT code, r²SCAN single point (20 atoms, 18 k-points): 17 s on 4 vCPUs (AMD EPYC).", "Our DFT code, r²SCAN single point (20 atoms, 56 k-points): 16 s on 16 vCPUs (AMD EPYC).", "Our DFT code, r²SCAN single point with band energies, 4 runs (20 atoms): from 13 s (36 k-points, bands at 4 k-points) to 28 s (18 k-points, bands at 45 k-points) on 16 vCPUs (AMD EPYC), summing to 90 s.", "Our DFT code, HSE06 single point with band energies (20 atoms, 18 k-points, bands at 3 k-points): 6.2 min on 32 vCPUs (AMD EPYC).", "Our DFT code, r²SCAN DFPT Γ-point phonons, permittivity and Born charges with their ground state (20 atoms, 36 k-points, 256-point k-mesh for the field's response in a reduced basis): 54 min on 16 vCPUs (AMD EPYC).", "Our DFT code, r²SCAN DFPT permittivity and Born charges with their ground state (20 atoms, 140 k-points, further k-points of its own for the field's response): 6.6 min on 16 vCPUs (AMD EPYC).", "pydefect, finite-size charge corrections, 29 runs: 2 to 4 s each on 4 vCPUs (Intel Xeon), summing to 69 s.", "Its runs, timed or not, include those on the perfect crystal, and the semilocal search for the defect's structures."]}}